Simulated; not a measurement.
{"formula": "Y3Nb3Ru10B4", "space_group": "Amm2", "property": "electric field gradients and quadrupole couplings", "method": {"name": "r²SCAN", "program": "dft", "known_error": "In our tests on 74 crystals, 83 quadrupole couplings of various elements lay typically 10% from the measured ones, and within 25% four times in five, though small ones can be far off."}, "notes": ["The gradients are for atoms at rest. Vzz is the tensor's principal value of largest size. A coupling is the size of eQVzz/h, for the isotope's tabulated quadrupole moment Q (Stone, IAEA, INDC(NDS)-0833, 2021). A site's number counts its element's sites in the structure's order."], "caution": "Some of these results are doubtful; see the notes after them.", "structure": {"cell": {"a": 3.097, "b": 13.556, "c": 13.489}, "sites": [["Y", "2a", 0, 0, 0], ["Y", "4d", 0, 0.1754, 0.3263], ["Nb", "2a", 0, 0, 0.6506], ["Nb", "4d", 0, 0.2481, 0.0752], ["Ru", "2b", 0.5, 0, 0.3301], ["Ru", "2b", 0.5, 0, 0.8153], ["Ru", "4e", 0.5, 0.101, 0.5122], ["Ru", "4e", 0.5, 0.1058, 0.1506], ["Ru", "4e", 0.5, 0.1698, 0.7143], ["Ru", "4e", 0.5, 0.1743, 0.9294], ["B", "2a", 0, 0, 0.2073], ["B", "2a", 0, 0, 0.4495], ["B", "4d", 0, 0.1209, 0.8228]], "relaxed_in": "r²SCAN", "starting_structure": "a guess, made by putting other elements into another crystal's structure, and relaxing or resizing it with learned potentials"}, "values": {"sites": {"Y1": {"Vzz_1e21_V_per_m2": 11.5, "asymmetry": 0.07}, "Y2": {"Vzz_1e21_V_per_m2": 11.7, "asymmetry": 0.37}, "Nb1": {"Vzz_1e21_V_per_m2": 3.27, "asymmetry": 0.64, "isotope": "93Nb", "quadrupole_coupling_size_MHz": 25.3, "highest_NQR_line_MHz": 4.07}, "Nb2": {"Vzz_1e21_V_per_m2": -3.47, "asymmetry": 0.33, "isotope": "93Nb", "quadrupole_coupling_size_MHz": 26.8, "highest_NQR_line_MHz": 4.43}, "Ru1": {"Vzz_1e21_V_per_m2": 9.2, "asymmetry": 0.93, "isotope": "101Ru", "quadrupole_coupling_size_MHz": 102, "highest_NQR_line_MHz": 27.4}, "Ru2": {"Vzz_1e21_V_per_m2": -9.41, "asymmetry": 0.25, "isotope": "101Ru", "quadrupole_coupling_size_MHz": 105, "highest_NQR_line_MHz": 31.0}, "Ru3": {"Vzz_1e21_V_per_m2": -4.84, "asymmetry": 0.03, "isotope": "101Ru", "quadrupole_coupling_size_MHz": 53.9, "highest_NQR_line_MHz": 16.2}, "Ru4": {"Vzz_1e21_V_per_m2": 1.95, "asymmetry": 0.91, "isotope": "101Ru", "quadrupole_coupling_size_MHz": 21.7, "highest_NQR_line_MHz": 5.83}, "Ru5": {"Vzz_1e21_V_per_m2": 2.94, "asymmetry": 0.69, "isotope": "101Ru", "quadrupole_coupling_size_MHz": 32.8, "highest_NQR_line_MHz": 9.12}, "Ru6": {"Vzz_1e21_V_per_m2": 2.45, "asymmetry": 0.09, "isotope": "101Ru", "quadrupole_coupling_size_MHz": 27.3, "highest_NQR_line_MHz": 8.18}, "B1": {"Vzz_1e21_V_per_m2": -0.05, "asymmetry": 0.37, "Vzz_axis": "along c", "isotope": "11B", "quadrupole_coupling_size_MHz": 0.054, "highest_NQR_line_MHz": 0.027}, "B2": {"Vzz_1e21_V_per_m2": -0.06, "asymmetry": 0.34, "Vzz_axis": "along a", "isotope": "11B", "quadrupole_coupling_size_MHz": 0.059, "highest_NQR_line_MHz": 0.03}, "B3": {"Vzz_1e21_V_per_m2": 0.07, "asymmetry": 0.07, "Vzz_axis": "at 46° to its shortest bond (to Ru)", "isotope": "11B", "quadrupole_coupling_size_MHz": 0.064, "highest_NQR_line_MHz": 0.032}}}, "ground_state": {"method": "r²SCAN", "program": "dft", "energy_above_hull_meV_per_atom": 0, "magnetic_order": "none"}, "notes_on_the_results": {"notes": ["By Löwdin's projections, B1's p orbital along the axis of Vzz holds 0.86 electrons, and the two across it 0.84 each on average; B2's p orbital along the axis of Vzz holds 0.83 electrons, and the two across it 0.87 each on average; B3's p orbital along the axis of Vzz holds 0.86 electrons, and the two across it 0.85 each on average. These counts move charge from anions to cations, so they compare only between sites with like neighbours, and to about 0.03 electron. In our tests an imbalance of under 0.2 electron followed the gradient poorly.", "At Y1, Y2, Nb1, Nb2, Ru1, Ru2, Ru3, Ru4, Ru5 and Ru6, a coarser mesh of k-points may change the gradient by up to a quarter, or by 0.04 × 10²¹ V/m² where it is small.", "Where the asymmetry is near 1, Vzz's sign and axis say little."]}, "run_times": {"this_property": ["r²SCAN single point with electric field gradients, 2 runs (20 atoms): 23 s (312 k-points) and 53 s (650 k-points) on 16 vCPUs (AMD EPYC).", "r²SCAN single point (20 atoms, 312 k-points): 54 s on 16 vCPUs (AMD EPYC).", "Together these used 35 vCPU-minutes."]}}